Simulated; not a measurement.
{"formula": "CdAl4As4S", "space_group": "R3m", "property": "relaxed structure and formation energy", "method": {"name": "r²SCAN", "program": "our DFT code", "known_error": "On compounds other than oxides and halides in our tests, it missed measured formation enthalpies by 0.06 eV per atom and volumes by 1.6% on average. Its competing phases and elements may have used one too. Put on one zero, their energies agreed within 0.13 meV per atom in nine of ten, but about one magnetic run in fifty ended in another state."}, "notes": ["A learned potential took the relaxation's first steps, and DFT finished it. No distortion of lower symmetry was looked for, except any that an order of spins or orbitals brings, so the crystal may be unstable against one.", "The hull is built from a list of measured and predicted phases of these elements, in the same method. Most of those were relaxed by a learned potential and then loosely by DFT, which in a few left the potential's cell as it was.", "A label such as Al1 counts that element's sites, in the structure's order.", "Our list of phases has no other structure of this formula, so none was compared.", "The gap in r²SCAN is typically 20 to 30% too narrow, by our tests."], "structure": {"cell": {"a": 4.029, "c": 49.662}, "sites": [["Cd", "3a", 0, 0, 0], ["Al", "3a", 0, 0, 0.1995], ["Al", "3a", 0, 0, 0.4012], ["Al", "3a", 0, 0, 0.5988], ["Al", "3a", 0, 0, 0.8002], ["As", "3a", 0, 0, 0.1498], ["As", "3a", 0, 0, 0.549], ["As", "3a", 0, 0, 0.7505], ["As", "3a", 0, 0, 0.948], ["S", "3a", 0, 0, 0.3555]], "relaxed_in": "r²SCAN", "before_relaxation": {"source": "a calculated one, made by putting other elements into a structure from the Materials Project or the Crystallography Open Database and relaxing it with the learned potential PET-OMat", "space_group": "R3m", "cell": {"a": 4.072, "c": 50.001}, "sites": [["Cd", "3a", 0, 0, 0], ["Al", "3a", 0, 0, 0.1994], ["Al", "3a", 0, 0, 0.401], ["Al", "3a", 0, 0, 0.5986], ["Al", "3a", 0, 0, 0.8002], ["As", "3a", 0, 0, 0.1496], ["As", "3a", 0, 0, 0.5489], ["As", "3a", 0, 0, 0.7503], ["As", "3a", 0, 0, 0.9479], ["S", "3a", 0, 0, 0.3554]]}}, "values": {"formation_energy_eV_per_atom": -0.675, "energy_above_hull_meV_per_atom": 0, "cohesive_energy_eV_per_atom": 3.66, "band_gap_eV": 1.96, "gap_is_direct": false, "least_direct_gap_eV": 2.05, "density_g_per_cm3": 3.94, "volume_Å3_per_atom": 23.27, "magnetic_order": "none", "dimensions_of_bonding": 3, "is_polar": true, "nearest_neighbours_Å": {"Al–S": 2.27, "Al–As": 2.46, "Cd–S": 2.57}, "neighbours": {"Cd": "3 S at 2.57 Å and 1 As at 2.58 Å [CdS₃As tetrahedron, angles 103 to 115°]", "Al1, Al3 and Al4": "4 As at 2.46 to 2.47 Å [AlAs₄ tetrahedron]", "Al2": "1 S at 2.27 Å and 3 As at 2.46 Å [AlSAs₃ tetrahedron]", "As1, As2 and As3": "4 Al at 2.46 to 2.47 Å", "As4": "3 Al at 2.46 Å and 1 Cd at 2.58 Å", "S": "1 Al at 2.27 Å and 3 Cd at 2.57 Å"}, "lowest_mixture_of_other_formulas": [{"formula": "AlAs", "space_group": "F-43m", "share_of_atoms": 0.7, "formation_energy_eV_per_atom": -0.626, "structure_is_from": "the Materials Project"}, {"formula": "CdAl2S4", "space_group": "I-4", "share_of_atoms": 0.175, "formation_energy_eV_per_atom": -1.161, "structure_is_from": "the Materials Project"}, {"formula": "Cd3As2", "space_group": "I4_1/acd", "share_of_atoms": 0.125, "formation_energy_eV_per_atom": -0.182, "structure_is_from": "the Materials Project"}], "energy_above_that_mixture_meV_per_atom": -11}, "repeats": [{"of": "relaxation and ground state", "report": ["VASP relaxed CdAl₄As₄S again in r²SCAN, from our DFT code's structure but with its own starting spins, with VASP's own PAW files and energies of the elements. Our DFT code's values are in brackets.", "It has space group R3m, with a = 4.027 Å (4.029 Å), c = 49.646 Å (49.662 Å), and no atom shifted by more than 0.002 Å within the cell.", "Formation energy: −0.677 eV per atom (−0.675).", "Volume: 23.24 Å³ per atom (23.27).", "Gap: 1.95 eV (1.96)."], "run_times": {"this_calculation": ["The learned potential PET-OMat, finite-difference Hessian to precondition DFT's relaxation (10 atoms): 8 s on 4 vCPUs (Intel Xeon)."]}}], "notes_on_the_results": {"notes": ["The formation energy is relative to hcp Cd, fcc Al, black As (not its usual form) and orthorhombic S₈.", "The relaxed crystal is itself among the listed phases, one built by analogy with a form of CdGa₄As₄S.", "No moments survive from a start with parallel spins.", "The band gap is indirect, from Γ to the zone-boundary point k = (0, 0.5, 1). The least direct gap lies at Γ. Here k is in the reciprocal axes of the conventional cell."]}, "run_times": {"relaxation_and_ground_state": ["The learned potential PET-MAD, first guess at the structure, which DFT may not use (10 atoms): 13 s on 4 vCPUs (Intel Xeon).", "Our DFT code, r²SCAN single point, 2 runs (10 atoms): 12 s (49 k-points, spin-polarised) and 21 s (196 k-points) on 4 vCPUs (Intel Xeon).", "Our DFT code, r²SCAN relaxation (10 atoms, 49 k-points, 4 steps): 3 s on 16 vCPUs (AMD EPYC).", "Our DFT code, r²SCAN single point with band energies (10 atoms, 49 k-points, bands at 28 k-points): 3 s on one H100 GPU.", "Our DFT code, r²SCAN single point with band energies (10 atoms, 49 k-points, bands at 8 k-points): 10 s on 4 vCPUs (Intel Xeon 6975P-C).", "Together these used 4.5 vCPU-minutes and 3 s of an H100."]}}